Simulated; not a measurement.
{"formula": "BeS", "space_group": "F-43m", "property": "vacancy", "of": {"defect": "S vacancy", "charge": 0}, "method": {"name": "r²SCAN supercell, relaxed in a fixed cell", "program": "dft", "known_error": "In 25 pure metals the vacancy's energy was 0.3 eV from the measured one on average and up to 1.1 eV off, and five vacancies other than O's in compounds with a gap were 0.2 to 1.1 eV too low; no alloy or metallic compound was checked, and of magnetic compounds only two oxides, whose O vacancies were 0.3 and 0.9 eV too high."}, "notes": ["It is in a supercell of 60 atoms that repeats every 10.3 Å.", "In the compound the chemical potential of S is at most its element's, and wherever it is lower, the vacancy costs less by as much.", "Only the neutral defect was calculated, though in a crystal with a gap a charged one may cost less.", "The remaining notes are on the crystal's structure and ground state.", "The gap in r²SCAN is typically 20 to 30% too narrow, by our tests."], "values": {"formation_energy_with_its_atom_put_in_its_element_eV": 5.39, "the_same_with_no_atom_moved_eV": 5.51, "element_as": "orthorhombic S₈ (space group Fddd)", "change_of_net_moment_muB": 0.0}, "structure": {"cell": {"a": 4.869}, "sites": [["Be", "4a", 0, 0, 0], ["S", "4c", 0.25, 0.25, 0.25]], "relaxed_in": "r²SCAN", "starting_structure": "a measured one from the Crystallography Open Database"}, "ground_state": {"method": "r²SCAN", "program": "dft", "energy_above_hull_meV_per_atom": 0, "magnetic_order": "none"}, "notes_on_the_results": {"notes": ["Relaxing moves the nearest atoms: 4 Be by 0.12 Å inwards on average.", "The crystal's gap in r²SCAN is 3.59 eV, and the vacancy leaves 2.0 electrons in it, about 1.1 eV above the valence band.", "A learned potential (PET-OMat) gave DFT its first guess, and found no other low minimum by pushing the atoms around this vacancy."]}, "run_times": {"this_property": ["The learned potential PET-OMat, relaxations of a supercell with a vacancy (59 atoms, 1 defect position): 34 s on 16 vCPUs (AMD EPYC).", "r²SCAN relaxation in a fixed cell, 2 runs (8 k-points): 64 s (59 atoms, 3 steps) and 71 s (60 atoms, 4 steps) on 16 vCPUs (AMD EPYC).", "r²SCAN single point, 4 runs (59 atoms): from 12 s (8 k-points) to 69 s (8 k-points, spin-polarised) on 16 vCPUs, summing to 2.4 min.", "r²SCAN single point, 2 runs (2 atoms): 4 s (240 k-points) and 8 s (810 k-points) on 4 vCPUs (Intel Xeon).", "Together these used 83 vCPU-minutes.", "Its runs, timed or not, include those on the perfect crystal, but not any shared ones behind its element's energy."]}}